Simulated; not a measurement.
{"property": "adsorption energy", "adsorbate": "acetone", "adsorbate_name": "acetone", "adsorbate_formula": "C3H6O", "surface": "bare Ir(111)", "series": ["Adsorption of acetone on the close-packed faces of bare metals, changing the metal"], "definition": "The energy of the slab with one adsorbate, less those of the relaxed clean slab and the free adsorbate, so that a negative one means binding. It has no zero-point, thermal or spin–orbit term.", "method": "Plane-wave PAW DFT, with a dipole correction and Gaussian smearing of 0.2 eV, extrapolated to none. r²SCAN+rVV10 relaxed the slabs at a cutoff of 570 eV with a shifted 2×2 mesh, and their energies are single points with a shifted 3×3 mesh. rev-vdW-DF2 and vdW-DF2 each relaxed the lowest structure and its references again, with no search of its own (so a looser form may be lower in it) and with the slab scaled to its own lattice, at 510 eV (570 for vdW-DF2). The free adsorbate is in a box, at Γ with 0.01 eV of smearing, relaxed from a conformer that the learned potential OrbMol chose. The DFT code's cutoffs are the middle of a smooth edge, and its single points have its search for lower electronic states. The slab's runs have no spin.", "slab": "The slab was cut from the bulk crystal, with 4 atomic layers. The lowest 2 are held at the bulk's places. Its cell has 64 Ir, and one adsorbate on one side, which is 0.98 per nm².", "search": "The learned potential PET-MAD with D3 and another learned potential proposed poses from 240 starts and 48 further moves. DFT took a few steps in 10 trials, and went on to relax 5. The search was for the whole molecule, and didn't look for its reactions, whose products may lie much lower. Starts were put in contact, so a barrier may lie between the gas and a structure here.", "known_errors": "Against 16 measured energies of NH₃ and small organic molecules on Cu, Ag, Au and Pt, r²SCAN+rVV10 failed our check. It missed them by 0.22 eV on average (31% of their mean), always binding too strongly, and changes between like cases by 0.22 eV (42%). The other methods' errors in the energies were 11% in rev-vdW-DF2, 34% in vdW-DF2 and 55% in RPBE (4 cases). Against the RPA on its own structures, on Cu, Ru, Mo and TiN, r²SCAN+rVV10 bound molecules more strongly by 0.42 eV on average (44%, in 38 cases), and atoms and radicals by 0.45 eV (12%, in 17). rev-vdW-DF2 did so by 21% and 13%. In 70 random cases, two searches that were at least as thorough as this one differed by over 0.05 eV in five (by up to 1.2 eV, or about 50%), and in a sixth only one of them found a minimum with the molecule whole. So a lower structure is missed in a few per cent or more. In 25 cases, 1.3 to 2 times the area moved the energy by 0.02 eV on average (1%), and 0.19 at most. On ten metallic faces two more held layers moved CO's and O's energies by 0.06 eV on average (2%), and by 0.13 at most. ", "adsorption_energy_eV": {"r²SCAN+rVV10": -0.92, "rev-vdW-DF2": -0.73, "vdW-DF2": -0.5}, "agreement": "The 3 functionals agree on the sign. They span 0.42 eV, or 46% of r²SCAN+rVV10's value.", "log10_of_the_desorption_rate_per_s": {"about": "Only an estimate, which takes the binding energy for the barrier. Its prefactor of 1e16 per second is assumed, and could be off by two or three powers of ten. Each 0.1 eV of error in the energy is about another, and r²SCAN+rVV10 mostly binds too strongly, so the true rate is probably higher, and may lie outside the range. A reaction may come first.", "150 °C": {"r²SCAN+rVV10": 5, "range_over_the_functionals": [5, 10]}, "300 °C": {"r²SCAN+rVV10": 8, "range_over_the_functionals": [8, 12]}}, "in_r²SCAN+rVV10": {"geometry": {"about": "A bond here is a distance within 0.4 Å of the sum of two covalent radii, or 0.3 Å with H.", "binding": "Its O is bonded to 1 Ir of the surface.", "bonds_to_the_surface": {"adsorbate O (which had bonds to 1 C) to surface Ir": {"ang": [2.13], "bond_index_ICOBI": [0.28]}}, "height_of_its_lowest_O_over_the_outermost_Ir_ang": 2.19, "its_most_changed_bonds_free_and_adsorbed_ang": {"C–C": [[1.509, 1.479], [1.509, 1.491]], "C–O": [[1.21, 1.237]], "C–H": [[1.087, 1.1], [1.093, 1.1], [1.092, 1.088], [1.092, 1.094]]}, "largest_move_in_the_slab_but_for_H_ang": {"Ir": 0.08}, "shortest_distance_to_its_periodic_images_ang": 7.53}, "parts_of_the_energy_eV": {"straining_the_slab": 0.07, "straining_the_adsorbate": 0.1, "joining_the_two_in_those_shapes": -1.09}, "rVV10's_term_within_the_whole_eV": -0.37, "bader_charges_e": {"net_on_the_adsorbate's_atoms": 0.06, "at_its_closest_bonds_before_and_after": {"adsorbate O (which had bonds to 1 C)": [-1.19, -1.16], "surface Ir": [-0.07, 0.16]}}, "dipole_of_the_free_adsorbate_debye": 3.07, "work_function_clean_and_covered_eV": [5.63, 4.03], "d_band_centre_of_the_clean_site_from_the_fermi_level_eV": {"Ir": -2.32}, "other_relaxed_structures": [{"binding": "1 of its C is bonded to 1 Ir of the surface; its O is bonded to 2 Ir of the surface.", "closest_bonds": ["adsorbate C (which had bonds to 2 C and 1 O) to surface Ir, 2.12 Å", "adsorbate O (which had bonds to 1 C) to surface Ir, 2.16 Å"], "energy_from_the_same_zero_eV": -0.9}, {"binding": "No atom of it is within bonding distance of the surface, and it has no ordinary hydrogen bond.", "energy_from_the_same_zero_eV": -0.38}], "structure": {"about": "In Å, from the slab's nearest atom, with z along the outward normal.", "cell_ang": [[10.844, 0.0, 0.0], [-5.422, 9.391, 0.0], [0.0, 0.0, 28.0]], "adsorbate": ["C 1.60 -0.96 3.10", "C 0.33 -0.19 3.13", "C -0.26 0.18 4.44", "O -0.27 0.17 2.11", "H 1.96 -1.20 4.10", "H 1.45 -1.89 2.52", "H 2.35 -0.40 2.53", "H -0.46 -0.73 5.02", "H -1.18 0.74 4.30", "H 0.46 0.76 5.01"], "nearest_atoms_of_the_slab": ["Ir 0.00 0.00 0.00", "Ir 1.35 -2.36 -0.09", "Ir 2.72 0.01 -0.09", "Ir -1.37 2.38 -0.09", "Ir -2.75 0.00 -0.09", "Ir 1.35 2.37 -0.09", "Ir -1.38 -2.36 -0.09", "Ir 4.06 -2.34 -0.08", "Ir 2.70 -4.69 -0.08", "Ir 5.41 0.01 -0.08"]}}, "as_the_other_functionals_relaxed_it": {"rev-vdW-DF2": {"lattice_longer_by_percent": 0.6, "bond_from_its_O_to_Ir_ang": 2.14}, "vdW-DF2": {"lattice_longer_by_percent": 4.0, "bond_from_its_O_to_Ir_ang": 2.28}}, "orbital_levels_from_the_vacuum_eV": {"about": "An empty level within 1.2 eV of the vacuum is left out.", "r²SCAN+rVV10": {"free_adsorbate": {"highest_filled": -5.9, "lowest_empty": -1.28}}}, "runs_below": "They are those on the slab with its adsorbate, and any that ran out of memory. The references' had like inputs, and are left out with their warnings. The first steps were stopped after six on purpose, which the DFT code can call a failure.", "run_times": ["relaxations with a learned potential, and not DFT (74 atoms): 21 s on one shared H100.", "search for poses with the learned potential PET-MAD-S 1.6.0 and D3 (74 atoms): 1,370 s on 16 vCPUs (AMD EPYC).", "r²SCAN+rVV10 first steps from several poses in the DFT code, 3 runs (74 atoms): 619 to 2,834 s each on 8 vCPUs (Intel Xeon).", "r²SCAN+rVV10 relaxation, 4 runs (74 atoms): 413 to 1,765 s each on 8 vCPUs (AMD EPYC, Intel Xeon).", "r²SCAN+rVV10 single point, 3 runs (74 atoms): 429 to 754 s each on 8 vCPUs (AMD EPYC).", "rev-vdW-DF2 relaxation (74 atoms): 385 s on 8 vCPUs (AMD EPYC).", "rev-vdW-DF2 single point (74 atoms): 118 s on 8 vCPUs (AMD EPYC).", "vdW-DF2 relaxation (74 atoms): 674 s on 8 vCPUs (Intel Xeon).", "vdW-DF2 single point (74 atoms): 242 s on 8 vCPUs (Intel Xeon)."]}